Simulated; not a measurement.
{"formula": "YB2", "space_group": "P6/mmm", "property": "pair of antisites", "of": {"defect": "B and Y on each other's sites", "ends_as": "another defect, in which an exchanged atom lies far from the site that it was given", "charge": 0}, "method": {"name": "r²SCAN supercell, relaxed in a fixed cell", "program": "dft", "known_error": "It wasn't checked against measurement; in seven tests a larger cell changed it by up to 0.34 eV, and may change it by more where the two atoms aren't neighbours or leave their sites."}, "notes": ["Two nearby atoms of unlike elements, from among B and Y, were exchanged in a supercell of 54 atoms that repeats every 9.6 Å, and all atoms were relaxed in the fixed cell."], "caution": "Some of these results are doubtful; see the notes after them.", "structure": {"cell": {"a": 3.299, "c": 3.866}, "sites": [["Y", "1a", 0, 0, 0], ["B", "2d", "1/3", "2/3", 0.5]], "relaxed_in": "r²SCAN", "starting_structure": "a measured one from the Crystallography Open Database"}, "values": {"energy_to_exchange_two_nearby_atoms_eV": 9.96}, "ground_state": {"method": "r²SCAN", "program": "dft", "energy_above_hull_meV_per_atom": 0, "magnetic_order": "none"}, "notes_on_the_results": {"notes": ["The cheapest pair that stays exchanged is B–Y (4.27 Å), whose exchange takes 9.96 eV.", "The exchanged B ends 1.2 Å from the site that it was given, so the energy is that of what the swap turns into, and not of a plain pair of antisites. The distances that shorten by 0.4 Å or more, to under 3.6 Å, are 2 B–B from 2.71 to 1.66 Å, 2 B–Y from 3.30 to 2.78 Å, 1 B–Y from 3.30 to 2.87 Å, 1 B–B from 2.71 to 1.80 Å, 1 B–Y from 3.87 to 2.94 Å, 1 B–B from 2.71 to 1.94 Å and 8 more, which may include new bonds. Besides, 2 B and 1 Y move by 0.6 to 1.2 Å.", "A learned potential (PET-OMat) gave DFT its first guess. It also pushed the atoms around this pair to look for other minima, and the lowest that it reached in that way led DFT to the form that counts. B–Y (2.71 Å) doesn't count, since on relaxing one of the two atoms goes back to its own site."]}, "run_times": {"this_property": ["The learned potential PET-OMat, relaxations of a supercell with an antisite pair, 2 runs (54 atoms, 1 defect position): 18 to 46 s each on 16 vCPUs (Intel Xeon).", "r²SCAN relaxation in a fixed cell, 4 runs (54 atoms, 3×3×3 k-mesh): from 2.4 min (15 steps) to 5.6 min (9 steps) on 16 vCPUs (AMD EPYC), summing to 14 min.", "r²SCAN single point, 2 runs (3 atoms): 1 s (486 k-points) and 5 s (3,888 k-points) on 4 vCPUs (AMD EPYC).", "r²SCAN single point (54 atoms, 6×6×6 k-mesh): 90 s on 16 vCPUs (AMD EPYC).", "Together these used 4.4 vCPU-hours.", "Its runs, timed or not, include those on the perfect crystal."]}}